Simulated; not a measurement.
{"formula": "BaLaAuTe3", "space_group": "Cmcm", "property": "Seebeck coefficient against doping and temperature", "of": {"carriers": "holes"}, "method": {"name": "Boltzmann equation at a constant relaxation time, on HSE06's bands with spin–orbit coupling, as our own script fitted them to its levels and r²SCAN's", "program": "The DFT code and BoltzTraP2 26.3.1", "known_error": "In our tests on 16 doped crystals with gaps under 1 eV in r²SCAN, it missed 66 measured coefficients by 20 μV/K in the median, and nine in ten by under 70. Our checks add no k-points between the lines that a note describes, so a value can occasionally be off by several times what they show, above all where many bands cross near an edge, as in a supercell."}, "notes": ["Each mass is that of one parabolic band with as many holes and the same conductivity or Seebeck coefficient.", "The values without an axis are for grains of all orientations side by side.", "While one sign of carrier conducts, the coefficient depends on how the relaxation time changes with energy, and not on its length. The second set of values has scattering in proportion to the density of states, which in doped crystals missed measurements by more, nearly always falling short, and sometimes had the wrong sign.", "Doping only moves the Fermi level in the static crystal's bands, which is crude at 10²¹ per cm³. Phonon drag and polarons are left out, and whether the crystal can be so doped or so heated isn't calculated.", "The remaining notes are on the crystal's structure and ground state.", "Without spin–orbit coupling, a narrow gap in r²SCAN+rVV10 of a compound of Sb, Te, Hg or Tl can be too wide as well as too narrow.", "With spin–orbit coupling a gap in r²SCAN+rVV10 is usually too narrow, so it needn't be nearer the real one than the gap without."], "values": {"net_doping_per_cm3": [1e+18, 1e+19, 1e+20, 1e+21], "seebeck_coefficient_microvolt_per_K": {"300 K": [373, 191, 85, 23], "600 K": [501, 309, 154, 46], "900 K": [575, 382, 205, 67]}, "seebeck_coefficient_with_scattering_by_density_of_states_microvolt_per_K": {"300 K": [303, 123, 25, 5], "600 K": [407, 216, 70, 10], "900 K": [476, 283, 114, 16]}, "seebeck_coefficient_by_axis_microvolt_per_K": {"a": {"300 K": [364, 180, 68, 29], "600 K": [480, 288, 137, 56], "900 K": [558, 366, 195, 79]}, "b": {"300 K": [386, 207, 100, 21], "600 K": [523, 330, 166, 42], "900 K": [590, 396, 212, 62]}, "c": {"300 K": [384, 204, 98, 18], "600 K": [520, 328, 166, 36], "900 K": [590, 395, 212, 56]}}, "conductivity_over_relaxation_time_1e18_per_ohm_m_s": {"300 K": [0.069, 0.65, 4.8, 32], "600 K": [0.054, 0.53, 4.6, 31], "900 K": [0.046, 0.46, 4.2, 29]}, "conductivity_over_relaxation_time_by_axis_1e18_per_ohm_m_s": {"a": {"300 K": [0.12, 1.1, 6.5, 39], "600 K": [0.081, 0.78, 5.9, 38], "900 K": [0.063, 0.61, 5.3, 36]}, "b": {"300 K": [0.039, 0.37, 3.5, 24], "600 K": [0.036, 0.35, 3.4, 23], "900 K": [0.033, 0.33, 3.1, 22]}, "c": {"300 K": [0.052, 0.5, 4.5, 33], "600 K": [0.046, 0.46, 4.4, 31], "900 K": [0.043, 0.42, 4.1, 28]}}, "undoped_seebeck_coefficient_microvolt_per_K": {"600 K": 150, "900 K": 54}, "undoped_seebeck_coefficient_with_scattering_by_density_of_states_microvolt_per_K": {"600 K": 541, "900 K": 259}, "undoped_seebeck_coefficient_by_axis_microvolt_per_K": {"a": {"600 K": 28, "900 K": -88}, "b": {"600 K": 227, "900 K": 144}, "c": {"600 K": 349, "900 K": 273}}, "undoped_conductivity_over_relaxation_time_1e18_per_ohm_m_s": {"600 K": 4.5e-05, "900 K": 0.0036}, "undoped_conductivity_over_relaxation_time_by_axis_1e18_per_ohm_m_s": {"a": {"600 K": 7.3e-05, "900 K": 0.0057}, "b": {"600 K": 2.8e-05, "900 K": 0.0024}, "c": {"600 K": 3.4e-05, "900 K": 0.0028}}, "undoped_carriers_of_each_sign_per_cm3": {"600 K": 480000000000000.0, "900 K": 4.3e+16}, "fermi_level_below_the_valence_band_top_eV": {"300 K": [-0.05, 0.02, 0.15, 0.43], "600 K": [-0.16, -0.04, 0.12, 0.42], "900 K": [-0.31, -0.13, 0.08, 0.41]}, "conductivity_mass_in_electron_masses": {"300 K": [0.41, 0.44, 0.58, 0.88], "600 K": [0.52, 0.53, 0.62, 0.92], "900 K": [0.61, 0.62, 0.68, 0.98]}, "seebeck_mass_in_electron_masses": {"300 K": [0.39, 0.41, 0.64, 0.78], "600 K": [0.53, 0.55, 0.68, 0.77], "900 K": [0.64, 0.65, 0.72, 0.77]}, "highest_power_factor_over_relaxation_time_1e10_W_per_m_K2_s": {"300 K": 3.8, "600 K": 12, "900 K": 20}, "doping_at_that_power_factor_per_cm3": {"300 K": 2e+20, "600 K": 2e+20, "900 K": 3e+20}, "seebeck_coefficient_at_that_power_factor_microvolt_per_K": {"300 K": 67, "600 K": 113, "900 K": 140}, "with_a_coefficient_of_at_least_100_microvolt_per_K": {"highest_power_factor_over_relaxation_time_1e10_W_per_m_K2_s": {"300 K": 3.0}, "doping_at_that_power_factor_per_cm3": {"300 K": 6e+19}, "seebeck_coefficient_at_that_power_factor_microvolt_per_K": {"300 K": 101}}, "gap_of_these_bands_eV": 1.17}, "structure": {"cell": {"a": 4.558, "b": 15.025, "c": 11.762}, "sites": [["Ba", "4c", 0, 0.2461, 0.25], ["La", "4a", 0, 0, 0], ["Au", "4c", 0, 0.5333, 0.25], ["Te", "4c", 0, 0.92, 0.25], ["Te", "8f", 0, 0.3553, 0.5614]], "relaxed_in": "r²SCAN+rVV10", "starting_structure": "a calculated one from the Alexandria database"}, "ground_state": {"method": "r²SCAN+rVV10", "program": "dft", "energy_above_hull_meV_per_atom": 0, "magnetic_order": "none"}, "notes_on_the_results": {"notes": ["The bands are r²SCAN's, corrected by a fit to HSE06's own levels at 48 k-points. Near the edges the fit misses a point that is left out of it by about 10 meV, on average.", "The bands have a gap of 1.17 eV, against a gap of 0.99 eV in r²SCAN with spin–orbit coupling. HSE06 places f bands only roughly, so these results would be unreliable if the narrow f bands of La lay near a band edge, which this calculation doesn't tell.", "Within 0.3 eV of their top, the valence bands have maxima at Γ (one valley) and at Γ (one valley, 0.13 eV lower).", "The sums count the calculated bands' states within 1.2 eV of the band edges, with BoltzTraP2's limit on the Fermi function's argument (fd._FD_XMAX) set to 60. For the second set, our script finds the mean squared velocity at each energy in bins of 0.005 meV, on up to eight randomly shifted k-meshes.", "BoltzTraP2 interpolated the bands from 514 k-points that symmetry leaves distinct, and misses further points near the edges by about 1 meV. The crystal's lattice planes lie up to 11.8 Å apart, so each k-point near a band edge was put on a line of 16 across the zone, at right angles to those planes. As a check, the sums were repeated with lines of half as many, and with a Fourier series that is smoother from one line to the next, each time with other random shifts. That changes the given tables of Seebeck coefficients and conductivities by 1% or less, with a coefficient's size taken as at least 86 μV/K and at most 500.", "The undoped values hang on the gap, and the coefficient above all on the assumption that electrons and holes have the same relaxation time. At 600 and 900 K they hold only for a perfect crystal, since a real one's defects can outnumber so few carriers. At 300 K so few carriers cross the gap that they aren't given.", "The highest power factor is sought among the dopings of 10¹⁷ to 10²¹ per cm³ that give the coefficient the carriers' own sign, and leave the Fermi level within 0.5 eV of the gap. At 300 K its coefficient is under 100 μV/K in size, so the carriers' own conduction of heat would leave a poor thermoelectric."]}, "run_times": {"this_property": ["r²SCAN single point, 2 runs (12 atoms): 12 s (24 k-points) and 24 s (96 k-points) on 4 vCPUs (AMD EPYC).", "r²SCAN single point with band energies (12 atoms, 24 k-points, bands at 49 k-points): 12 s on 16 vCPUs (AMD EPYC).", "r²SCAN single point with band energies, 2 runs (12 atoms, 24 k-points): 14 s (bands at 7 k-points) and 20 s (bands at 15 k-points) on 4 vCPUs (AMD EPYC).", "r²SCAN+SOC single point with band energies, 7 runs (12 atoms, 24 k-points): from 11 s (bands at 4 k-points) to 73 s (bands at 72 k-points) on 16 vCPUs, summing to 3.4 min.", "Gaussian-process model of a hybrid's correction to the bands, 4 runs: 1 to 2 s each on 4 vCPUs (AMD EPYC), summing to 5 s.", "HSE06+SOC single point with band energies, 4 runs (12 atoms, 12 k-points, light settings): from 2.4 min (bands at 9 k-points) to 4.0 min (bands at 12 k-points) on 32 vCPUs (Intel Xeon), summing to 12 min.", "r²SCAN+SOC single point with band energies, 5 runs (12 atoms, 24 k-points): from 50 s (bands at 73 k-points) to 68 s (bands at 72 k-points) on 16 vCPUs (Intel Xeon), summing to 5.0 min.", "BoltzTraP2, band interpolation and Boltzmann transport, 3 runs (12 atoms, 9 bands): from 11 s (514 irreducible k-points) to 16 s (283 irreducible k-points) on 4 vCPUs (AMD EPYC), summing to 40 s.", "BoltzTraP2, band interpolation and search for valleys (12 atoms, 9 bands, 159 irreducible k-points): 5 s on 4 vCPUs (AMD EPYC).", "Together these used 9.1 vCPU-hours."]}}